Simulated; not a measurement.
{"formula": "MnS", "space_group": "F-43m", "property": "relaxed structure and ground state", "method": {"name": "HSEsol", "program": "dft", "in_general": "The crystal is relaxed with density functional theory in a plane-wave PAW code, using HSEsol, a hybrid of PBEsol with a quarter of exact exchange at short range, with spin. DFT starts from a learned potential's guess (PET-MAD or PET-OMat) where that lies near the starting structure, and from the starting structure too where the guess goes far. A few collinear magnetic orders are tried wherever a moment survives, and the relaxation keeps the starting symmetry unless such an order lowers it. All this is at 0 K, for perfectly ordered crystals, without zero-point energy, spin–orbit coupling, a Hubbard U or long-range dispersion forces. Here r²SCAN relaxes each crystal first and searches its magnetic orders. HSEsol then relaxes it again on a coarser k-mesh, and its energy is corrected to the usual mesh by the change that r²SCAN shows between the two. In HSE06, where we tested it, that leaves an error of about 2 meV per atom in an insulator, and up to 20 in a metal. Where both functionals give a crystal no moments and a gap of over 0.15 eV, and r²SCAN shows that the coarser mesh displaces its structure, that is corrected in the same way.", "caveats": ["HSEsol keeps HSE06's screening length, which HSE06's authors chose partly by its agreement with 13 solids' measured band gaps, and this crystal may have been among them."]}, "structure": {"cell": {"a": 5.551}, "sites": [["Mn", "4a", 0, 0, 0], ["S", "4c", 0.25, 0.25, 0.25]], "relaxed_in": "HSEsol", "starting_structure": "a measured one from the Crystallography Open Database", "before_relaxation": {"space_group": "F-43m", "cell": {"a": 5.6}, "sites": [["Mn", "4a", 0, 0, 0], ["S", "4c", 0.25, 0.25, 0.25]]}}, "values": {"volume_Å3_per_atom": 21.38, "density_g_per_cm3": 3.38, "formation_energy_eV_per_atom": -1.205, "band_gap_eV": 3.28, "least_direct_gap_eV": 3.3, "magnetic_order": "antiferromagnetic", "net_spin_moment_μB_per_formula_unit": 0.0, "largest_atomic_spin_moment_μB": 4.24}, "measured": ["Measured at an unlisted temperature: a = 5.600 Å (Wyckoff, Crystal Structures, volume 1, 1963; COD 9008854). The relaxed volume is 2.6% smaller."], "notes_on_the_results": {"notes": ["Relaxed MnS: space group F-43m, 2 atoms in the primitive cell, 21.38 Å³ per atom, 3.38 g/cm³", "Neighbours: Mn has 4 S at 2.40 Å [MnS₄ tetrahedron]. S has 4 Mn at 2.40 Å. The shortest Mn–Mn distance is 3.93 Å.", "Formation energy: −1.205 eV per atom, from antiferromagnetic δ-Mn (space group Im-3m, not its usual form) and orthorhombic S₈ (space group Fddd).", "Magnetism: antiferromagnetic, with no net moment. Spins are opposed in 2/3 of the Mn–Mn pairs at 3.93 Å and in 1/3 at 5.55 Å. The moments within atomic spheres, whose radii are about 0.4 of each atom's shortest bond and so grow with it, are Mn ±4.24 μB. r²SCAN searched the magnetic orders from four collinear starts, and its best with opposed spins was then relaxed in HSEsol, as were parallel spins. In HSEsol it lies 141 meV per Mn below them. In r²SCAN itself, the best order with opposed spins lies 195 meV per Mn below parallel spins.", "This order strains the crystal by up to 0.6%, which is averaged out in the structure above.", "r²SCAN had relaxed the crystal to 21.27 Å³ per atom.", "Band gap (HSEsol): 3.28 eV, indirect. The least direct gap is 3.30 eV. That is in the zone of the magnetic cell, which is 4 times as large as the crystal's primitive cell and folds its bands. On this structure r²SCAN's gap is 2.10 eV, and its least direct gap is 2.19 eV."]}, "run_times": {"this_calculation": ["r²SCAN single point, 17 runs (spin-polarised): from 2 s (2 atoms, 6×6×6 k-mesh) to 67 s (8 atoms, 245 k-points) on 4 vCPUs (Intel Xeon), summing to 3.8 min.", "r²SCAN relaxation, 3 runs (spin-polarised): from 11 s (2 atoms, 432 k-points, 4 steps) to 51 s (8 atoms, 75 k-points, 5 steps) on 4 vCPUs (Intel Xeon), summing to 80 s.", "HSEsol single point, 4 runs (spin-polarised): from 7 s (2 atoms, 128 k-points) to 77 s (8 atoms, 32 k-points) on 16 vCPUs (Intel Xeon), summing to 2.4 min.", "PBEsol+U single point, 2 runs (spin-polarised): 4 s (2 atoms, 4×4×4 k-mesh) and 10 s (8 atoms, 16 k-points) on 4 vCPUs (Intel Xeon).", "HSEsol relaxation, 2 runs (spin-polarised, 4 steps): 21 s (2 atoms, 128 k-points) and 5.6 min (8 atoms, 32 k-points) on 16 vCPUs (Intel Xeon).", "r²SCAN single point with band energies, 2 runs (8 atoms, 245 k-points, spin-polarised): 26 s (bands at 11 k-points) and 1.8 min (bands at 39 k-points) on 4 vCPUs (Intel Xeon).", "HSEsol single point with band energies (8 atoms, 75 k-points, bands at 2 k-points, spin-polarised): 51 s on 16 vCPUs (Intel Xeon).", "Together these used 3.0 vCPU-hours."]}}